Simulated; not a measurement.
{"material": "amorphous Al₀.₈Zr₀.₂O₁.₆ on 3C-SiC", "family": "amorphous insulators on silicon, germanium and other cubic channels", "design": {"channel": "3C-SiC", "host": "Al", "guest": "Zr", "share": 0.2, "nitrogen": 0}, "what": "one cell of amorphous Al₀.₈Zr₀.₂O₁.₆", "formula": "Al36Zr9O72", "method": "Quenched from the melt with the learned potential PET-MAD, which also gave the vibrations, and relaxed with its cell in r²SCAN (our DFT code). The gap with vibrations is from one snapshot, so its difference from the gap at rest is noisy. A gap is at Γ. It passes over one filled level for every 20 anions, and up to as many empty ones that are spread over fewer than ten atoms. The number of empty levels that are passed over is 3 in r²SCAN, 3 in HSE06, and in dielectric-dependent PBE0 3 at rest and 2 in the snapshot. So those four gaps may not all end on the same level. With 2 empty levels passed over in each, and the same filled ones, the gaps would be 4.51, 5.69, 7.27 and 7.13 eV. Our DFT code is version 0.2.0, and VASP is version 6.6.1, in our patched build r10. PET-MAD gives forces in two ways, as the gradient of its energy and by a quicker direct prediction, which needn't agree with it. This cell was quenched with the gradient, and the glasses in the method's own check against measurements with the direct forces. The optical permittivity is from r²SCAN in VASP.", "check_against_measurements": {"summary": "This method failed its check, against internal photoemission from one group on 12 channels and photoemission from seven groups on silicon. Between channels, a change in the insulator's conduction edge over the channel's valence edge was 0.68 eV off (root mean square), where 0.5 was allowed and predicting no change gives 0.70. A change of insulator was 0.69 eV off for electrons, against 0.64, and 0.87 for holes, against 0.92. Without silica, both were about twice as far off as predicting no change. Against internal photoemission, the conduction edges of insulators other than silica lay 0.5 eV too low on silicon, on average, and 0.5 eV too high on germanium. Barriers for holes were 0.7 eV too high on average, and Al₂O₃'s and HfO₂'s on silicon 0.9 to 2.3 eV too high. Nine of the alloy channels weren't compared, SiGe among them. The channel's gap, which the barrier for electrons subtracts, is unchecked, as are the density, the permittivity and the bonds.", "properties": {}}, "caveats": ["By our own rule, a cell is partly crystallised if its cations' strongest Bragg peak is over half a perfect crystal's. Glassy ones have 0.15 to 0.4 of it, and some lie between.", "The hybrid's gaps of these glasses can miss those of real films by about 2 eV either way. Silica's is 9.9 eV against a measured 8.9 (Afanas'ev and Stesmans, 2000)."], "quench_ps": 14.1, "partly_crystallised": false, "density_g_cm3": 3.496, "optical_permittivity_zz": 3.029, "gap_ev": {"r2scan": 4.742, "hse06": 5.897, "dielectric_dependent_pbe0": 7.463, "dielectric_dependent_pbe0_with_vibrations": 7.135}, "cations": {"Al": {"anions_around": 4.417, "median_bond_angstrom": 1.797}, "Zr": {"anions_around": 6.444, "median_bond_angstrom": 2.142}}, "largest_force_left_ev_angstrom": 0.037, "structure_from_learned_potential": {"lattice_angstrom": [[11.181, 0.0, 0.0], [0.0, 11.181, 0.0], [0.0, 0.0, 11.181]], "sites_fractional": [["Al", 0.8942, 0.3367, 0.3614], ["O", 0.4097, 0.3859, 0.7854], ["Al", 0.3078, 0.4058, 0.9084], ["O", 0.7654, 0.5473, 0.7337], ["O", 0.8201, 0.7332, 0.8455], ["O", 0.7246, 0.0637, 0.7464], ["O", 0.1307, 0.0112, 0.9985], ["Al", 0.7198, 0.4626, 0.8651], ["O", 0.4643, 0.1127, 0.3367], ["Al", 0.6386, 0.744, 0.1785], ["O", 0.1421, 0.2714, 0.6473], ["O", 0.0446, 0.6256, 0.778], ["O", 0.5544, 0.6383, 0.6759], ["O", 0.0446, 0.3546, 0.3093], ["Al", 0.9174, 0.2851, 0.9856], ["O", 0.9737, 0.2959, 0.4999], ["O", 0.0875, 0.4879, 0.5929], ["O", 0.8095, 0.4226, 0.9849], ["O", 0.8089, 0.3993, 0.2318], ["O", 0.9014, 0.6235, 0.1017], ["O", 0.0678, 0.8756, 0.6956], ["O", 0.3858, 0.1882, 0.6381], ["O", 0.0142, 0.7706, 0.2799], ["O", 0.5233, 0.8442, 0.2613], ["O", 0.4192, 0.6359, 0.5059], ["Al", 0.6708, 0.675, 0.7818], ["Zr", 0.3342, 0.8059, 0.5291], ["O", 0.5272, 0.8447, 0.5144], ["Al", 0.7597, 0.8588, 0.9211], ["Al", 0.0426, 0.5684, 0.0582], ["Zr", 0.4402, 0.2794, 0.4793], ["O", 0.3345, 0.8973, 0.671], ["Al", 0.6619, 0.1924, 0.8259], ["O", 0.2139, 0.0712, 0.7741], ["O", 0.6174, 0.5808, 0.9063], ["O", 0.1445, 0.0285, 0.2808], ["Al", 0.977, 0.0036, 0.0453], ["Al", 0.1621, 0.1384, 0.9087], ["O", 0.7969, 0.2062, 0.9038], ["O", 0.933, 0.3729, 0.7426], ["O", 0.0157, 0.1931, 0.8881], ["Al", 0.5776, 0.6897, 0.5221], ["Al", 0.0066, 0.983, 0.5871], ["O", 0.6773, 0.0886, 0.1958], ["Al", 0.1713, 0.6874, 0.2809], ["O", 0.0305, 0.4034, 0.0495], ["O", 0.5414, 0.3116, 0.1615], ["O", 0.3378, 0.6566, 0.2861], ["Al", 0.5111, 0.9589, 0.3836], ["O", 0.2405, 0.8047, 0.1561], ["Al", 0.1226, 0.399, 0.184], ["O", 0.1433, 0.656, 0.9838], ["O", 0.5197, 0.1502, 0.8567], ["Al", 0.7237, 0.166, 0.4535], ["Al", 0.1308, 0.6284, 0.5338], ["Al", 0.8789, 0.0993, 0.8202], ["Al", 0.4049, 0.3851, 0.1673], ["Al", 0.0312, 0.9312, 0.2973], ["Al", 0.9814, 0.2563, 0.6493], ["O", 0.3287, 0.421, 0.5275], ["O", 0.3973, 0.4687, 0.0291], ["Al", 0.0588, 0.4676, 0.7446], ["Al", 0.473, 0.6004, 0.9725], ["Al", 0.1553, 0.8208, 0.0197], ["O", 0.9589, 0.939, 0.4379], ["O", 0.9242, 0.1636, 0.0962], ["O", 0.1876, 0.5395, 0.4057], ["O", 0.2227, 0.8147, 0.8743], ["O", 0.8564, 0.902, 0.6216], ["O", 0.9724, 0.685, 0.5386], ["O", 0.1235, 0.5597, 0.1924], ["O", 0.6231, 0.6061, 0.4005], ["O", 0.6586, 0.3457, 0.784], ["O", 0.8408, 0.1822, 0.3484], ["O", 0.9568, 0.1043, 0.6791], ["O", 0.8704, 0.9752, 0.9192], ["O", 0.6417, 0.8391, 0.8023], ["Al", 0.4047, 0.2254, 0.7959], ["O", 0.6148, 0.2659, 0.3859], ["Zr", 0.7235, 0.4047, 0.6144], ["Zr", 0.6761, 0.9282, 0.6392], ["Zr", 0.144, 0.362, 0.4712], ["O", 0.4414, 0.4332, 0.323], ["O", 0.7579, 0.2336, 0.5891], ["Zr", 0.8589, 0.7853, 0.4406], ["Zr", 0.645, 0.4562, 0.3195], ["O", 0.2652, 0.2128, 0.4394], ["O", 0.2608, 0.3358, 0.1788], ["O", 0.0003, 0.838, 0.0508], ["O", 0.7388, 0.8122, 0.0689], ["O", 0.9092, 0.9684, 0.1984], ["O", 0.6524, 0.0245, 0.4725], ["O", 0.2821, 0.2463, 0.9084], ["O", 0.1812, 0.7553, 0.4418], ["O", 0.3487, 0.9439, 0.411], ["Al", 0.8893, 0.7803, 0.1547], ["Al", 0.2301, 0.1438, 0.6303], ["O", 0.1867, 0.4733, 0.8375], ["O", 0.7762, 0.7667, 0.2817], ["Zr", 0.9374, 0.7449, 0.713], ["O", 0.5483, 0.4064, 0.5678], ["Al", 0.2108, 0.9147, 0.7595], ["O", 0.7875, 0.4333, 0.4458], ["Al", 0.8282, 0.1082, 0.2084], ["Al", 0.3499, 0.5423, 0.3963], ["Al", 0.7983, 0.5065, 0.118], ["Al", 0.3925, 0.7698, 0.1929], ["O", 0.3719, 0.6139, 0.8492], ["O", 0.6648, 0.5756, 0.1701], ["O", 0.2466, 0.6537, 0.6563], ["O", 0.155, 0.0381, 0.5376], ["Al", 0.2088, 0.6495, 0.836], ["Zr", 0.4038, 0.5334, 0.6743], ["O", 0.4912, 0.7127, 0.0823], ["Al", 0.5699, 0.1846, 0.2436], ["Al", 0.2391, 0.0589, 0.3946], ["O", 0.7252, 0.7476, 0.5658]]}, "structure_after_r2scan": {"lattice_angstrom": [[10.848, -0.279, -0.25], [-0.279, 11.229, -0.243], [-0.25, -0.243, 11.499]], "sites_fractional": [["Al", 0.9006, 0.3295, 0.3696], ["O", 0.4023, 0.399, 0.7951], ["Al", 0.2949, 0.4111, 0.908], ["O", 0.7685, 0.5297, 0.7543], ["O", 0.8383, 0.7339, 0.8481], ["O", 0.716, 0.068, 0.7445], ["O", 0.1325, 0.0195, 0.0091], ["Al", 0.7034, 0.4535, 0.8744], ["O", 0.4322, 0.0769, 0.2623], ["Al", 0.6425, 0.7418, 0.1715], ["O", 0.1638, 0.2636, 0.6487], ["O", 0.0464, 0.6245, 0.7598], ["O", 0.5425, 0.626, 0.6944], ["O", 0.0483, 0.353, 0.3159], ["Al", 0.9152, 0.2867, 0.9978], ["O", 0.9911, 0.2642, 0.492], ["O", 0.0976, 0.4771, 0.5816], ["O", 0.7901, 0.4178, 0.9992], ["O", 0.8031, 0.4117, 0.2508], ["O", 0.8913, 0.6243, 0.1095], ["O", 0.0572, 0.8719, 0.6923], ["O", 0.3982, 0.1851, 0.6606], ["O", 0.0272, 0.7914, 0.263], ["O", 0.5334, 0.836, 0.2515], ["O", 0.4287, 0.6297, 0.4982], ["Al", 0.6814, 0.6673, 0.7841], ["Zr", 0.3483, 0.8084, 0.5276], ["O", 0.5461, 0.8205, 0.5499], ["Al", 0.7764, 0.8526, 0.9283], ["Al", 0.0323, 0.5708, 0.0704], ["Zr", 0.4719, 0.2835, 0.5228], ["O", 0.3341, 0.898, 0.6707], ["Al", 0.655, 0.1877, 0.8277], ["O", 0.2147, 0.0649, 0.7864], ["O", 0.6156, 0.5799, 0.9081], ["O", 0.1541, 0.0353, 0.2916], ["Al", 0.9739, 0.0146, 0.0533], ["Al", 0.1653, 0.1376, 0.9154], ["O", 0.7988, 0.2166, 0.8978], ["O", 0.9307, 0.3593, 0.708], ["O", 0.0185, 0.1973, 0.8987], ["Al", 0.5883, 0.6613, 0.5482], ["Al", 0.0009, 0.9776, 0.5857], ["O", 0.6598, 0.0883, 0.1883], ["Al", 0.1731, 0.7187, 0.2668], ["O", 0.0235, 0.4084, 0.0645], ["O", 0.5213, 0.3044, 0.1347], ["O", 0.337, 0.6724, 0.2731], ["Al", 0.5183, 0.9654, 0.3392], ["O", 0.2461, 0.8191, 0.1457], ["Al", 0.1213, 0.415, 0.2009], ["O", 0.1235, 0.663, 0.9924], ["O", 0.5151, 0.1577, 0.8803], ["Al", 0.6925, 0.1621, 0.4305], ["Al", 0.1336, 0.617, 0.513], ["Al", 0.8806, 0.1063, 0.823], ["Al", 0.4081, 0.4007, 0.1595], ["Al", 0.0275, 0.9462, 0.3088], ["Al", 0.003, 0.2387, 0.6384], ["O", 0.3487, 0.4038, 0.5575], ["O", 0.3876, 0.4815, 0.0269], ["Al", 0.055, 0.469, 0.7257], ["Al", 0.4685, 0.6041, 0.9633], ["Al", 0.1465, 0.84, 0.0183], ["O", 0.9498, 0.9288, 0.4375], ["O", 0.9137, 0.1696, 0.101], ["O", 0.2122, 0.5116, 0.409], ["O", 0.2066, 0.8179, 0.8755], ["O", 0.8442, 0.8948, 0.6074], ["O", 0.9692, 0.6762, 0.5207], ["O", 0.1161, 0.5743, 0.2054], ["O", 0.6795, 0.6355, 0.4237], ["O", 0.6458, 0.3357, 0.776], ["O", 0.8227, 0.1855, 0.3457], ["O", 0.9502, 0.1002, 0.6821], ["O", 0.8677, 0.9876, 0.9216], ["O", 0.6498, 0.8333, 0.8153], ["Al", 0.4091, 0.2396, 0.8128], ["O", 0.5799, 0.2566, 0.3637], ["Zr", 0.7456, 0.3932, 0.6259], ["Zr", 0.6702, 0.9116, 0.66], ["Zr", 0.1687, 0.3418, 0.4712], ["O", 0.4626, 0.4673, 0.3032], ["O", 0.6667, 0.2289, 0.5698], ["Zr", 0.8369, 0.7699, 0.4419], ["Zr", 0.6551, 0.469, 0.3472], ["O", 0.3103, 0.2095, 0.4336], ["O", 0.26, 0.3555, 0.1866], ["O", 0.988, 0.8489, 0.046], ["O", 0.7423, 0.8085, 0.0673], ["O", 0.9096, 0.9814, 0.2008], ["O", 0.638, 0.0152, 0.4394], ["O", 0.2822, 0.2541, 0.9153], ["O", 0.1905, 0.7415, 0.428], ["O", 0.3749, 0.9451, 0.4157], ["Al", 0.8924, 0.7856, 0.1549], ["Al", 0.2406, 0.1274, 0.6453], ["O", 0.168, 0.473, 0.8404], ["O", 0.7836, 0.7751, 0.2751], ["Zr", 0.9274, 0.7366, 0.7], ["O", 0.588, 0.4459, 0.5342], ["Al", 0.2085, 0.9083, 0.757], ["O", 0.8077, 0.4149, 0.4641], ["Al", 0.8165, 0.1094, 0.2067], ["Al", 0.3599, 0.5603, 0.3702], ["Al", 0.7834, 0.505, 0.1307], ["Al", 0.3961, 0.7714, 0.175], ["O", 0.3528, 0.6252, 0.8526], ["O", 0.6564, 0.5776, 0.187], ["O", 0.2485, 0.6624, 0.6329], ["O", 0.15, 0.0338, 0.5522], ["Al", 0.1887, 0.6521, 0.8562], ["Zr", 0.3777, 0.5443, 0.6785], ["O", 0.4937, 0.7158, 0.0716], ["Al", 0.5432, 0.1833, 0.2142], ["Al", 0.2975, 0.0691, 0.3498], ["O", 0.7377, 0.7127, 0.6285]]}, "run_times": ["r²SCAN and HSE06 on the channel's crystal in our DFT code (8 atoms): 9 s on 16 vCPUs (AMD EPYC).", "melt and quench of the insulator on the channel with PET-MAD, 10 runs (241 atoms): 637 to 1,521 s each on 16 vCPUs (AMD EPYC, Intel Xeon).", "r²SCAN relaxation of the stack in our DFT code, 10 runs (241 atoms): 61 to 133 s each on 16 vCPUs (AMD EPYC, Intel Xeon).", "melt, quench and vibrations of the glass with PET-MAD, on its energy's gradient, 6 runs (117 atoms): 4,792 to 5,523 s each on 4 vCPUs (AMD EPYC).", "r²SCAN relaxation of the glass in our DFT code, 6 runs (117 atoms): 91 to 323 s each on 16 vCPUs (AMD EPYC, Intel Xeon).", "levels of the glass in our DFT code, once with HSE06 and twice with dielectric-dependent PBE0, 6 runs (117 atoms): 148 to 467 s each on 16 vCPUs (AMD EPYC, Intel Xeon)."]}